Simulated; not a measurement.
{"formula": "HfPd6Cu2", "space_group": "C2/m", "property": "relaxed structure and formation energy", "method": {"name": "r²SCAN", "program": "dft", "known_error": "On alloys and other crystals with few anions or none in our tests, it missed measured formation enthalpies by 0.05 eV per atom and volumes by 1.5% on average. Its competing phases and elements may have used any of our builds. Put on one zero, their energies agreed within 0.13 meV per atom in nine of ten, but about one magnetic run in fifty ended in another state."}, "notes": ["A learned potential took the relaxation's first steps, and DFT finished it. No distortion of lower symmetry was looked for, except any that an order of spins or orbitals brings, so the crystal may be unstable against one.", "The values with spin–orbit coupling rest on a further run, with no atom moved. All the others leave it out.", "The hull is built from a list of measured and predicted phases of these elements, in the same method. Most of those were relaxed by a learned potential and then loosely by DFT, which in a few left the potential's cell as it was.", "In our tests the cohesive energies of 22 transition metals missed by 0.4 eV per atom on average, and a compound carries its elements' errors in proportion.", "The states at the Fermi level are averaged over about 0.1 eV.", "A label such as Pd1 counts that element's sites, in the structure's order.", "The formation energy is relative to hcp Hf, fcc Pd (ferromagnetic in r²SCAN, unlike the real metal; the moments lower that metal by about 10 meV per Pd atom) and fcc Cu.", "Our list of phases has no other structure of this formula, so none was compared."], "values": {"formation_energy_eV_per_atom": -0.394, "energy_above_hull_meV_per_atom": 75, "cohesive_energy_eV_per_atom": 4.7, "band_gap_eV": 0.0, "states_at_fermi_level_per_eV_per_atom": 0.33, "unenhanced_sommerfeld_coefficient_mJ_per_K2_per_mol_of_atoms": 0.78, "density_g_per_cm3": 11.83, "volume_Å3_per_atom": 14.73, "magnetic_order": "none", "formation_energy_with_spin_orbit_eV_per_atom": -0.393, "band_gap_with_spin_orbit_eV": 0.0, "states_at_fermi_level_with_spin_orbit_per_eV_per_atom": 0.33, "dimensions_of_bonding": 3, "is_polar": false, "nearest_neighbours_Å": {"Hf–Pd": 2.64, "Pd–Cu": 2.65}, "neighbours": {"Hf": "8 Pd (2 at 2.64, 4 at 2.72 and 2 at 2.78 Å) and 4 Cu at 2.87 Å [cuboctahedron]", "Pd1": "1 Hf at 2.64 Å, 3 Cu (1 at 2.69 and 2 at 2.71 Å) and 8 Pd at 2.71 to 2.88 Å [cuboctahedron]", "Pd2": "3 Cu (1 at 2.65 and 2 at 2.72 Å) and 9 Pd at 2.71 to 2.80 Å [cuboctahedron]", "Pd3": "3 Hf (2 at 2.72 and 1 at 2.78 Å), 5 Pd (1 at 2.73, 2 at 2.76 and 2 at 2.82 Å) and 4 Cu (2 at 2.74, 1 at 2.77 and 1 at 2.81 Å) [cuboctahedron]", "Cu": "10 Pd at 2.65 to 2.81 Å and 2 Hf at 2.87 Å [cuboctahedron]"}, "shortest_distances_of_other_pairs_Å": {"Hf–Hf": 3.96, "Cu–Cu": 3.96}, "lowest_mixture_of_other_formulas": [{"formula": "HfPd5Cu2", "space_group": "I4/mmm", "share_of_atoms": 0.444, "formation_energy_eV_per_atom": -0.514, "structure_is_by_analogy": true}, {"formula": "HfPd5", "space_group": "Cmmm", "share_of_atoms": 0.333, "formation_energy_eV_per_atom": -0.64, "structure_is_from": "the Materials Project"}, {"formula": "PdCu", "space_group": "Pm-3m", "share_of_atoms": 0.222, "formation_energy_eV_per_atom": -0.124, "structure_is_from": "the Materials Project"}], "energy_above_that_mixture_meV_per_atom": 75}, "structure": {"cell": {"a": 8.572, "b": 3.959, "c": 8.151, "beta": 106.58}, "sites": [["Hf", "2a", 0, 0, 0], ["Pd", "4i", 0.0064, 0, 0.3256], ["Pd", "4i", 0.3353, 0, 0.4464], ["Pd", "4i", 0.3377, 0, 0.1122], ["Cu", "4i", 0.321, 0, 0.7672]], "relaxed_in": "r²SCAN", "before_relaxation": {"source": "a calculated one from the Alexandria database", "space_group": "C2/m", "cell": {"a": 8.645, "b": 4.007, "c": 8.242, "beta": 106.53}, "sites": [["Hf", "2a", 0, 0, 0], ["Pd", "4i", 0.006, 0, 0.3252], ["Pd", "4i", 0.3352, 0, 0.4464], ["Pd", "4i", 0.3378, 0, 0.1115], ["Cu", "4i", 0.322, 0, 0.7681]]}}, "notes_on_the_results": {"notes": ["No lower state came from starting with parallel or opposed spins."]}, "run_times": {"relaxation_and_ground_state": ["The learned potential PET-MAD, first guess at the structure, which DFT may not use (9 atoms): 12 s on 4 vCPUs (Intel Xeon).", "r²SCAN single point, 8 runs (9 atoms): from 13 s (300 k-points, light settings) to 37 s (240 k-points, spin-polarised, light settings) on 4 vCPUs (AMD EPYC), summing to 2.5 min.", "r²SCAN single point, 5 runs: from 15 s (9 atoms, 675 k-points) to 26 s (18 atoms, 120 k-points, spin-polarised, light settings) on 16 vCPUs (AMD EPYC), summing to 1.8 min.", "r²SCAN relaxation (9 atoms, 300 k-points, 5 steps): 16 s on 16 vCPUs (AMD EPYC).", "r²SCAN single point with band energies (9 atoms, 320 k-points, bands at 432 k-points): 20 s on 16 vCPUs (Intel Xeon).", "r²SCAN single point with density of states (9 atoms, 144 k-points, 1,152-point k-mesh for the density of states): 16 s on 16 vCPUs (AMD EPYC).", "r²SCAN+SOC single point with density of states (9 atoms, 144 k-points, 1,152-point k-mesh for the density of states): 45 s on 16 vCPUs (AMD EPYC).", "Together these used 65 vCPU-minutes."]}}